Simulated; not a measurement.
{"formula": "MgTiO3", "space_group": "R-3", "property": "the elastic constants, and the bulk, shear and Young's moduli", "method": {"name": "small strains, starting from the crystal as relaxed in r²SCAN", "program": "VASP 6.6.1", "run_in": "r²SCAN", "as_run": ["VASP strained the relaxed crystal, in r²SCAN."], "in_general": "The cell is strained slightly along each independent direction, its atoms are relaxed, and the elastic constants are read from the stresses, in the ground state's own method and magnetic order. The moduli are Hill's means for a dense polycrystal at 0 K. They say how a perfect crystal gives at first, and nothing of when it yields or breaks. Our DFT code, VASP or ABINIT gives the forces and stresses, and our own scripts fit the constants to them. Outside our DFT code they also relax the atoms, and they correct VASP's stress for its cutoff."}, "notes": ["VASP strained the relaxed crystal, in r²SCAN."], "values": {"bulk_modulus_in_GPa": 181, "shear_modulus_in_GPa": 97, "Young's_modulus_in_GPa": 246}, "structure": {"cell": {"a": 5.049, "c": 13.859}, "sites": [["Mg", "6c", 0, 0, 0.1456], ["Ti", "6c", 0, 0, 0.3562], ["O", "18f", 0.0178, 0.3715, 0.9199]], "relaxed_in": "r²SCAN", "starting_structure": "a measured one from the Crystallography Open Database"}, "notes_on_the_results": {"notes": ["Elastic constants in GPa (atoms relaxed under strains of about 1%, x along a and y in the plane of a and b): C₁₁ = 349, C₁₂ = 147, C₁₃ = 92.4, C₃₃ = 287, C₄₄ = 87.2, C₁₄ = 15.6, C₁₅ = 5.4.", "A polycrystal, by Hill's mean: bulk modulus 181 GPa, shear modulus 96.6 GPa, Young's modulus 246 GPa, Poisson's ratio 0.27."]}, "run_times": {"this_calculation": ["The learned potential PET-OMat, finite-difference Hessian to precondition DFT's relaxation, 4 runs (10 atoms): 9 to 10 s each on 4 vCPUs (Intel Xeon), summing to 39 s.", "VASP, r²SCAN relaxation in a fixed cell for the elastic constants, 4 runs (10 atoms, 6×6×6 k-mesh, 3 steps): 4.9 to 6.4 min each on 16 vCPUs (AMD EPYC), summing to 23 min.", "Together these used 6.1 vCPU-hours."]}}